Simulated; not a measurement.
{"formula": "Sr5Al2Sn5", "space_group": "C2/m", "property": "Mössbauer parameters", "of": {"nucleus": "119Sn"}, "method": {"name": "r²SCAN", "program": "dft", "known_error": "In our tests its isomer shifts missed 27 measured ones by 0.12 mm/s on average, and its splittings were typically a quarter off, and too large for tin(II)."}, "notes": ["The parameters are for atoms at rest. Velocities are for the γ ray of 23.87 keV. The splitting has the sign of eQVzz, for the excited level's tabulated quadrupole moment Q of −132 mb (Stone, IAEA, INDC(NDS)-0833, 2021). A site's number counts its element's sites in the structure's order.", "The isomer shift is against CaSnO₃ or SnO₂, from the density at the nucleus by a straight line that is fitted to the measured shifts of 27 sites. How well it ranks similar crystals hasn't been tested.", "Spin–orbit coupling is left out, which can move the gradients at and beside Sn. In our tests it moved some heavy elements' by next to nothing, and Bi's in Bi₂Se₃ by over half."], "values": {"sites": {"Sn1": {"isomer_shift_mm_per_s": 2.6, "quadrupole_splitting_mm_per_s": 2.71, "Vzz_1e21_V_per_m2": -31.7, "asymmetry": 0.45, "Vzz_axis": "along b"}, "Sn2": {"isomer_shift_mm_per_s": 1.93, "quadrupole_splitting_mm_per_s": 0.81, "Vzz_1e21_V_per_m2": -9.67, "asymmetry": 0.29, "Vzz_axis": "along c"}, "Sn3": {"isomer_shift_mm_per_s": 2.02, "quadrupole_splitting_mm_per_s": -1.14, "Vzz_1e21_V_per_m2": 13.5, "asymmetry": 0.36, "Vzz_axis": "along c"}}, "mean_isomer_shift_mm_per_s": 2.1}, "structure": {"cell": {"a": 16.97, "b": 4.657, "c": 12.885, "beta": 130.39}, "sites": [["Sr", "2a", 0, 0, 0], ["Sr", "4i", 0.1075, 0, 0.4265], ["Sr", "4i", 0.1996, 0, 0.8279], ["Al", "4i", 0.3613, 0, 0.7407], ["Sn", "2d", 0, 0.5, 0.5], ["Sn", "4i", 0.2473, 0, 0.3134], ["Sn", "4i", 0.4457, 0, 0.1681]], "relaxed_in": "r²SCAN", "starting_structure": "a calculated one from the Alexandria database"}, "ground_state": {"method": "r²SCAN", "program": "dft", "energy_above_hull_meV_per_atom": 92, "magnetic_order": "none"}, "notes_on_the_results": {"notes": ["By Löwdin's projections, Sn1's valence shell holds 1.52 s and 2.59 p electrons, of which the p orbital along the axis of Vzz holds 1.16 electrons, and the two across it 0.72 each on average; Sn2's valence shell holds 1.28 s and 3.02 p electrons, of which the p orbital along the axis of Vzz holds 1.15 electrons, and the two across it 0.94 each on average; Sn3's valence shell holds 1.35 s and 3.06 p electrons, of which the p orbital along the axis of Vzz holds 0.92 electrons, and the two across it 1.07 each on average. These counts move charge from anions to cations, so they compare only between sites with like neighbours, and to about 0.03 electron. In our tests such counts followed large changes of a gradient, but not always those of about 10%. In a few test crystals an s electron was worth about +3.6 mm/s of shift, and a p electron −0.4."]}, "run_times": {"this_property": ["r²SCAN single point with electric field gradients, 2 runs (12 atoms): 27 s (540 k-points) and 27 s (240 k-points) on 16 vCPUs (Intel Xeon).", "r²SCAN single point (12 atoms, 240 k-points): 20 s on 16 vCPUs (Intel Xeon).", "Together these used 20 vCPU-minutes."]}}